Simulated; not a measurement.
{"formula": "LaCu4Ag8", "space_group": "I4/mmm", "property": "optical response and colour of a metal", "method": {"name": "r²SCAN", "program": "dft", "known_error": "In our tests on 21 metals, its reflectance near 633 nm missed the measured one by 4 percentage points in the median, but by 19 to 28 in copper, TiN and AuAl₂, and in an earlier test by 38 in VN."}, "notes": ["The spectrum is that of independent particles, without local fields or spin–orbit coupling. The free electrons' damping isn't calculated, but taken as 0.1 eV. The transitions between bands are smeared by 0.1 eV, and their lifetimes, which would smooth peaks and dips, are left out.", "A reflectance is a flat surface's at normal incidence, and the colour is that of its mirror reflection in daylight. They and ε are means over polarisations. The film is free-standing and has that mean ε, and the sunlight is AM1.5G. The sphere is far smaller than the wavelength, and a value for a range is a mean over photon energy.", "r²SCAN puts the filled d bands of Cu and Ag too high, so any transitions from them begin too low, in a true metal by some tenths of an eV. r²SCAN misplaces the f levels of La, so the transitions from or to them are unreliable.", "The lowest plasmon is taken as the first energy at which ε₁ rises through zero with an ε₂ under 2, or under 5 if that zero is sharp. The strongest peak of energy loss can lie far higher."], "values": {"unscreened_plasma_energy_of_free_electrons_eV": 4.43, "least_unscreened_plasma_energy_over_polarisations_eV": 3.58, "polarisation_of_plasmon_and_onset": "across c", "lowest_plasmon_eV": 7.87, "interband_onset_eV": null, "reflectance_percent": {"450 nm": 54, "550 nm": 66, "633 nm": 75, "650 nm": 77}, "permittivity_at_633_nm": {"ε1": -13, "ε2": 8.8}, "interband_ε2": {"0.5 eV": 132, "0.75 eV": 93, "1 eV": 55, "1.25 eV": 30, "1.5 eV": 18, "2 eV": 8.4, "3 eV": 7.5, "5 eV": 4.4}, "plasmonic_quality_−ε1/ε2_at_633_nm": 1.4, "colour_CIELAB": {"L*": 85, "a*": 2, "b*": 11, "C*": 12}, "sunlight_absorbed_by_an_opaque_piece_percent": 26, "daylight_through_a_10_nm_film_percent": 39, "width_of_hyperbolic_range_eV": 0.0, "absorption_of_a_small_sphere_in_water_um2_per_um3": {"400 to 700 nm": 27, "700 to 1350 nm": 2.5}, "mean_interband_ε2_from_800_to_2500_nm": 61}, "structure": {"cell": {"a": 9.235, "c": 5.169}, "sites": [["La", "2a", 0, 0, 0], ["Cu", "8f", 0.25, 0.25, 0.25], ["Ag", "8i", 0.3492, 0, 0], ["Ag", "8j", 0.2782, 0.5, 0]], "relaxed_in": "r²SCAN", "starting_structure": "a calculated one from the Alexandria database"}, "ground_state": {"method": "r²SCAN", "program": "dft", "energy_above_hull_meV_per_atom": 39, "magnetic_order": "none"}, "notes_on_the_results": {"notes": ["The free electrons' plasma energy is 4.43 eV (4.8 across c and 3.6 along c). The plasmon is given for light polarised across c, where the crystal conducts best. With the transitions between bands, the lowest plasmon lies at 7.87 eV, where that polarisation's ε₁ rises through zero and ε₂, with the free electrons' part, is 1.9. By axis, the lowest plasmons are: 7.87 eV across c and none under 8 eV (a zero at 0.44 eV is too damped) along c.", "For light polarised across c, the ε₂ of the transitions between bands is already over 1 at 0.3 eV, the lowest energy that is looked at, so no onset is given. A clear window, in which it stays under 1 just above the plasmon, is looked for only where the plasmon lies under 5 eV.", "At 633 nm, by axis, ε is −14 + 7.3i across c and −10 + 12i along c. Depending on the polarisation, it reflects 80% across c and 67% along c, a contrast of 13 points.", "The absorption of a small sphere of it in water has no strong, clear peak between 0.5 and 5 eV, but rises to 104 μm² per μm³ by 5 eV. The sphere's plasmon needs ε₁ near −3.5 and a small ε₂.", "From 0.44 eV to 0.64 eV, ε₁ is negative for one polarisation and positive for another, and that is the widest of several such stretches. But to count as hyperbolic it has to be larger in size than ε₂ in both, and no such range is 0.05 eV wide. Within that stretch it comes nearest at 0.52 eV, where ε is −93 + 159i across c and 14 + 106i along c."]}, "run_times": {"this_property": ["r²SCAN single point with independent-particle optics (13 atoms, 320 k-points, 80-point k-mesh for the optics, 199 bands, k·p interpolation between the k-points): 1.9 min on 4 vCPUs (Intel Xeon)."]}}